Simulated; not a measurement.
{"defect": "a vacancy of O", "place": "3.7 Å into the amorphous Al₂O₃ from interface 1, monolayer MoS₂ under amorphous Al₂O₃", "stack": "amorphous Al₂O₃ on monolayer MoS₂", "series": ["the O vacancy in a stack of amorphous Al₂O₃ on monolayer MoS₂, by its depth at interface 1, monolayer MoS₂ under amorphous Al₂O₃"], "model": "The clean cell has 210 atoms and is 12.7 × 11.0 Å in the plane. It repeats 6 Å of monolayer MoS₂ and 13 Å of amorphous Al₂O₃, with no vacuum. The periodic stack alternates unstrained monolayer MoS₂ with amorphous Al₂O₃, whose outermost O atoms are 11 Å apart, across van der Waals gaps. The oxide's faces have 2.9 hydroxyl groups per nm². The oxide was melted and quenched alone, between flat walls, on the learned potential NEP89, and then annealed on the learned potential PET-MAD, while a restraint kept the film from polarising along the normal. This one was chosen from 8 that r²SCAN+rVV10 relaxed, by their energies, gaps, built-in fields and odd coordinations. r²SCAN+rVV10 aged it by keeping whichever of 168 local disturbances lowered it, and relaxed its atoms and its period. It is one model of many possible local structures. The disorder of so small a cell leaves a built-in field of about 0.4 V/nm in the film, in HSE06, which shifts its levels with depth.", "method": "Plane-wave PAW DFT in our DFT code, with waves that fade out about a cutoff of 510 eV and end at 561, the one k-point (¼, ¼, ¼) and 0.01 eV of Gaussian smearing. The meta-GGA r²SCAN and the screened hybrid HSE06 each relaxed all the atoms, at a fixed lattice. In this stack r²SCAN has rVV10 and HSE06 has D3(BJ), and the others have no dispersion. In the model that corrects for periodic images, the sheet has its bulk crystal's permittivities over one layer's spacing, and a further 0.6 Å of vacuum, with smoothed edges, parts it from the insulator on each side. That width was fitted to the far atoms' potentials in 58 charged states of such stacks with glasses, and in five with h-BN. The learned potential PET-MAD, which knows no charge, relaxed 46 starts near this site and proposed 12 forms. Rough neutral single points, and then the relaxed states' orbitals, suggested which charges could be stable with the Fermi level between about -0.7 and 3.7 eV on HSE06's scale below. No charge past ±4 was tried, nor past ±2 in a cell that differs from the clean one only by an O atom or an added H. r²SCAN relaxed the likeliest forms, and some that were built by rule, with the charge +2, +1 or 0. In each charge that it held, it also relaxed any new form among the lowest two that another learned potential found from those forms and 32 or more distortions. That search had two rounds, whose starts and forms are counted together, repeats included. The second had more and other distortions, and handed up to twice as many forms to r²SCAN. HSE06 relaxed the lowest of them and further starts, with the charge +2, +1 or 0. Each charge's lowest state was then solved again, in every functional, with a free spin and a search for lower electronic states. A charge counts only if it stays at the defect. Its periodic images are removed by this study's own solution of Komsa and Pasquarello's model, with a Gaussian charge and a fitted dipole between layers of calculated permittivity, lined up at the far atoms. As a check, HSE06 relaxed each state again in a cell of twice the area, without that search. A layer's band edges are calculated apart, in the same functional on a k-mesh, and lined up by the potential at its inner atoms. They are the bulk material's, and lack a thin layer's confinement, though a monolayer's are those of the lone sheet. A crystal's have r²SCAN's shift from spin–orbit coupling, which nothing else has, and a glass's lie in the tails of its bands. No energy has vibrations or temperature.", "known_errors": "Against 10 measured levels of dangling bonds at Si and SiC under SiO₂, HSE06 was 0.58 eV off on average (28% of the gap). That failed our check, as it did no better between like cases than predicting no change. On Si its +1/0 levels were on average 0.31 eV too low (28%), and its 0/−1 levels 0.13 eV too high (12%). On SiC those of a C adatom over a second-layer C, which may not be the measured centre, were 2.01 eV too high (62%). Against 46 measured levels of main-group defects in bulk crystals, placed in the middle of such stacks' channels, HSE06 gave a value for 43, and was 0.13 eV off on average (7% of the gap). That missed our marks, but beat predicting no change between like cases. Against 24 measured levels of transition metals placed likewise, HSE06 was 0.18 eV off on average (13% of the gap). That passed our check. Against 9 measured levels in insulators, which are less surely assigned, HSE06 gave a value for 7, and was 0.54 eV off on average (8% of the insulator's calculated gap), mostly too low. That missed our marks, but beat predicting no change between like cases. Against 36 measured valence offsets at insulators, HSE06 was 0.73 eV off on average (36% of their size), mostly too low. That missed our marks, but beat predicting no change between like cases. HSE06's isotropic hyperfine couplings were a median of 22% from 9 measured ones. That missed our marks, but beat predicting no change between like cases. This stack's HSE06 barrier for holes from MoS₂ into amorphous Al₂O₃, as a mean over its interfaces, is 2.48 eV (75%) under one laboratory's measurement, which was probably on sapphire. A 4×4 k-mesh moved r²SCAN's formation energies of seven defects by up to 0.03 eV (about 1%) in a stack on Si that is 12 Å wide, and a Si vacancy's by 0.18 eV (about 5%) in one of 11 Å. The search for forms had one round unless the method says two, and it can miss a lower one, above all in a glass. After one round, a harder search put some charge over 0.1 eV lower in r²SCAN in 18 of 70 random defects, by 0.55 eV on average (19% of those formation energies) and up to 1.3. After two, a third round did so in 8 of 50 others, by 0.47 eV on average (23% of those formation energies) and up to 1.0. A state with fewer than two unpaired electrons had our DFT code's light search for lower electronic states, and its standard one lowered none of 180 such states. In 139 defects, VASP's r²SCAN levels on the same structures differed by 0.02 eV on average (0.8% of the first layer's HSE06 gap).", "notes": ["In HSE06's charge +2 the stack has rebonded well beyond the defect, and an atom over 5 Å away has moved by over 1 Å. Its energy and levels include that rearrangement.", "In HSE06's charge +2 one of the stack's own H atoms has left its bond (O191–H204), which makes another defect. Its energy and levels include that reaction.", "In a cell of twice the area, charge +2 and +1 relaxed to other bonds, which is part of its change there.", "No vacancy was annealed. An ionic glass can close up around an ionised one, so charge +2 may reach lower forms, which would raise its levels. In two bulk cells of amorphous IGZO, anneals gained 0.5 to 0.9 eV, though much of that may have been the glass's own ageing.", "The defect may have further levels in its own layer's wider gap, since a charge whose orbital lies in the bands of monolayer MoS₂ can't be kept on it here.", "At a level outside the gap of monolayer MoS₂, one of the two charges would in time give its carrier to those bands. It stays at the defect here, since this thin cell's gap is wider or its own atoms hold it."], "conventions": "Edges, levels and orbitals count from each functional's own valence edge of monolayer MoS₂, where that layer comes nearest to the defect. A formation energy has the Fermi level there, and exchanges atoms with O₂ molecules. Atoms keep their numbers in the clean stack. The near atoms' places count from the defect's centre, with z across the layers. Each is at its periodic image nearest that, so a bond may cross the cell's edge. An IAO charge is an atom's charge in our DFT code's intrinsic atomic orbitals. A distortion leaves out any shift of the whole sheet against the film.", "the_site_in_the_clean_stack_in_HSE06": {"atoms": [{"atom": "O154", "bonds_angstrom": ["Al 1.771", "Al 1.784", "Al 1.810"], "bond_angles_degrees": [116.7, 117.2, 122.4], "iao_charge": -0.91}], "distances_between_its_neighbours_angstrom": [3.03, 3.07, 3.14]}, "band_edges_eV": {"HSE06": {"monolayer MoS₂": {"valence": 0.0, "conduction": 2.12}, "amorphous Al₂O₃": {"valence": -0.71, "conduction": 4.73}}, "HISS": {"monolayer MoS₂": {"valence": 0.0, "conduction": 2.14}, "amorphous Al₂O₃": {"valence": -1.23, "conduction": 5.28}}, "TASK": {"monolayer MoS₂": {"valence": 0.0, "conduction": 1.76}, "amorphous Al₂O₃": {"valence": -0.19, "conduction": 5.93}}, "r²SCAN": {"monolayer MoS₂": {"valence": 0.0, "conduction": 1.73}, "amorphous Al₂O₃": {"valence": -0.19, "conduction": 4.1}}}, "lowest held charges as the Fermi level rises through the gap of monolayer MoS₂": {"HSE06": ["+2"], "HISS": ["+2"], "TASK": ["+2"], "r²SCAN": ["+2"]}, "charge_transition_levels": [{"charges": "+2/+1", "eV": {"HSE06": 3.81, "HISS": 4.1, "TASK": 4.64, "r²SCAN": 3.55}, "against monolayer MoS₂": {"over the conduction edge": ["HSE06", "HISS", "TASK", "r²SCAN"]}, "in_HSE06": {"both_charges_can_be_the_lowest": false, "mass_weighted_distortion_angstrom_root_u": 11.1, "note": "The two charges differ in their bonds, so the distortion and any relaxation energy include that rebonding, which may have a barrier.", "from the edges of monolayer MoS₂, eV": {"over_valence": 3.81, "under_conduction": -1.69}, "from the edges of amorphous Al₂O₃, eV": {"over_valence": 4.52, "under_conduction": 0.92}, "at the fixed atoms of charge +1": {"vertical_level_eV": 1.01, "relaxation_energy_eV": 2.8}, "eV in a cell of twice the area": 3.72}}, {"charges": "+2/0", "eV": {"HSE06": 3.16, "HISS": 3.46, "TASK": 3.49, "r²SCAN": 2.88}, "against monolayer MoS₂": {"over the conduction edge": ["HSE06", "HISS", "TASK", "r²SCAN"]}, "in_HSE06": {"both_charges_can_be_the_lowest": true, "mass_weighted_distortion_angstrom_root_u": 15.0, "note": "The two charges differ in their bonds, so the distortion and any relaxation energy include that rebonding, which may have a barrier.", "from the edges of monolayer MoS₂, eV": {"over_valence": 3.16, "under_conduction": -1.04}, "from the edges of amorphous Al₂O₃, eV": {"over_valence": 3.86, "under_conduction": 1.58}, "eV in a cell of twice the area": 3.11}}, {"charges": "+1/0", "eV": {"HSE06": 2.5, "HISS": 2.82, "TASK": 2.33, "r²SCAN": 2.2}, "against monolayer MoS₂": {"over the conduction edge": ["HSE06", "HISS", "TASK", "r²SCAN"]}, "in_HSE06": {"both_charges_can_be_the_lowest": false, "mass_weighted_distortion_angstrom_root_u": 8.8, "note": "The two charges differ in their bonds, so the distortion and any relaxation energy include that rebonding, which may have a barrier.", "from the edges of monolayer MoS₂, eV": {"over_valence": 2.5, "under_conduction": -0.38}, "from the edges of amorphous Al₂O₃, eV": {"over_valence": 3.2, "under_conduction": 2.23}, "at the fixed atoms of charge 0": {"vertical_level_eV": 0.51, "relaxation_energy_eV": 1.99}, "eV in a cell of twice the area": 2.51}}], "U = E(q+1) + E(q−1) − 2E(q), in eV, by q": {"+1": {"HSE06": -1.32, "HISS": -1.27, "TASK": -2.32, "r²SCAN": -1.35}}, "charge_states": [{"charge": "+2", "formation_energy_eV": {"HSE06": 0.54, "HISS": 0.25, "r²SCAN": 1.3}, "in_HSE06": {"net_spin_moment_mu_B": 0, "atoms": [{"atom": "Al99", "bonds_angstrom": {"O129": 1.791, "O122": 1.807, "O137": 1.821, "O135": 1.827, "O184": 1.955}, "iao_charge": 1.31, "iao_charge_in_the_clean_stack": 1.33}, {"atom": "Al82", "bonds_angstrom": {"O136": 1.712, "O134": 1.801, "O124": 1.822, "O137": 1.843}, "bond_angles_degrees": [83.1, 97.1, 98.0, 119.3, 128.1, 133.1], "iao_charge": 1.35, "iao_charge_in_the_clean_stack": 1.33}, {"atom": "Al60", "bonds_angstrom": {"O115": 1.781, "O140": 1.813, "O148": 1.821, "O147": 1.865, "O195": 1.974}, "iao_charge": 1.33, "iao_charge_in_the_clean_stack": 1.33}, {"atom": "Al73", "bonds_angstrom": {"O139": 1.745, "O120": 1.785, "O111": 1.786, "O177": 1.82}, "bond_angles_degrees": [90.9, 96.7, 101.3, 112.3, 125.0, 128.9], "iao_charge": 1.33, "iao_charge_in_the_clean_stack": 1.29}, {"atom": "O144", "bonds_angstrom": {"Al70": 1.683, "Al83": 1.706}, "bond_angles_degrees": [140.6], "iao_charge": -0.94, "iao_charge_in_the_clean_stack": -0.91}, {"atom": "O190", "bonds_angstrom": {"Al97": 1.767, "Al103": 1.792, "Al80": 1.966}, "bond_angles_degrees": [93.1, 125.5, 140.9], "iao_charge": -0.9, "iao_charge_in_the_clean_stack": -0.88}, {"atom": "Al87", "bonds_angstrom": {"O135": 1.747, "O182": 1.757, "O181": 1.778, "O119": 1.782}, "bond_angles_degrees": [95.3, 101.9, 103.2, 116.2, 119.5, 119.9], "iao_charge": 1.38, "iao_charge_in_the_clean_stack": 1.32}, {"atom": "O129", "bonds_angstrom": {"Al64": 1.785, "Al99": 1.791, "Al49": 1.887}, "bond_angles_degrees": [99.2, 118.1, 139.3], "iao_charge": -0.92, "iao_charge_in_the_clean_stack": -0.9}], "distances_across_the_defect_angstrom": {"Al99–Al82": 3.3, "Al82–Al60": 3.91, "Al99–Al60": 3.96}, "new_bonds_angstrom": {"Al49–O129": 1.89, "Al58–O141": 2.04, "Al60–O147": 1.86, "Al75–O195": 2.07, "Al82–O137": 1.84, "Al99–O135": 1.83, "O121–H204": 0.98}, "broken_bonds_angstrom": {"Al73–O144": 3.02, "Al73–O190": 2.68, "Al87–O129": 2.98, "Al100–O112": 2.73, "Al102–O137": 2.87, "Al105–O137": 3.05, "Al107–O128": 2.49, "Al108–O135": 2.86, "O191–H204": 1.97}, "largest_move_of_a_host_atom_angstrom": {"within 5 Å": 1.02, "beyond": 1.3}, "included_correction_for_periodic_images_eV": 0.48, "near_atoms_angstrom": {"O137": [1.15, -1.31, -0.3], "Al82": [0.81, -0.31, -1.81], "Al99": [-0.03, -1.95, 0.93], "Al60": [0.12, 1.99, 1.27], "O134": [0.22, 1.39, -1.91], "O115": [-1.33, 2.02, 0.23], "O122": [-1.14, -1.05, 2.03], "O148": [1.0, 0.85, 2.39], "O129": [-1.19, -2.5, -0.32], "O140": [1.5, 2.43, 0.18], "O184": [1.53, -1.63, 2.07], "O136": [0.02, -1.52, -2.72], "O124": [2.45, 0.48, -1.94], "Al88": [1.98, 2.2, -1.52], "Al93": [-0.64, 0.18, 3.29], "O195": [-1.27, 1.78, 2.66], "Al64": [-0.55, -2.92, -1.93], "O135": [0.4, -3.59, 1.61], "O147": [0.57, 3.43, 2.37], "Al49": [-2.87, -3.34, -0.43], "O182": [0.61, 5.03, 0.29], "Al87": [-0.55, -4.99, 1.19], "O119": [-2.15, -4.78, 0.44], "O144": [-4.28, 4.3, -0.2], "Al103": [4.13, -4.49, 1.02], "Al80": [-5.36, -2.98, 0.99], "O181": [-0.94, -5.43, 2.87], "Al83": [-3.41, 5.12, 1.01], "O120": [-4.65, -4.87, 1.91], "Al70": [-5.86, 3.83, -0.57], "O190": [5.77, -4.04, 0.45], "O177": [6.01, 3.73, 1.02], "O139": [-5.39, 4.1, 3.44], "Al97": [-6.29, -4.33, -1.17], "O111": [4.97, -5.4, 2.46], "Al73": [-6.06, 5.04, 2.12]}}, "change of HSE06's formation energy in a cell of twice the area, eV": 0.11, "higher_forms_without_the_electronic_search": {"r²SCAN": [{"eV_higher": 0.77, "net_spin_moment_mu_B": 0, "new_bonds_angstrom": {"S4–Al82": 2.52, "Al49–O129": 2.16, "Al58–O141": 2.1, "Al60–O147": 1.89, "Al99–O135": 1.83}, "broken_bonds_angstrom": {"Al100–O112": 2.57, "Al102–O137": 2.7, "Al108–O135": 2.71}}]}}, {"charge": "+1", "formation_energy_eV": {"HSE06": 4.36, "HISS": 4.35, "r²SCAN": 4.85}, "in_HSE06": {"net_spin_moment_mu_B": 1, "atoms": [{"atom": "Al99", "bonds_angstrom": {"O129": 1.807, "O122": 1.841, "O184": 1.843, "O135": 1.872, "O137": 1.905}, "iao_charge": 1.21, "iao_charge_in_the_clean_stack": 1.33}, {"atom": "Al82", "bonds_angstrom": {"O136": 1.707, "O134": 1.794, "O124": 1.823}, "bond_angles_degrees": [84.7, 121.5, 124.2], "iao_charge": 1.09, "iao_charge_in_the_clean_stack": 1.33}, {"atom": "Al60", "bonds_angstrom": {"O115": 1.817, "O140": 1.821, "O195": 1.856, "O148": 1.892, "O147": 1.962}, "iao_charge": 1.26, "iao_charge_in_the_clean_stack": 1.33}, {"atom": "Al102", "bonds_angstrom": {"O124": 1.738, "O178": 1.754, "O191": 1.784, "O109": 1.786}, "bond_angles_degrees": [93.3, 107.8, 110.2, 112.4, 115.3, 115.4], "iao_charge": 1.36, "iao_charge_in_the_clean_stack": 1.34}, {"atom": "O137", "bonds_angstrom": {"Al108": 1.877, "Al99": 1.905, "Al105": 1.951}, "bond_angles_degrees": [87.4, 89.4, 135.3], "iao_charge": -0.89, "iao_charge_in_the_clean_stack": -0.88}, {"atom": "Al108", "bonds_angstrom": {"O178": 1.717, "O183": 1.762, "O184": 1.815, "O137": 1.877, "O116": 1.911}, "iao_charge": 1.31, "iao_charge_in_the_clean_stack": 1.26}, {"atom": "O135", "bonds_angstrom": {"Al61": 1.799, "Al87": 1.805, "Al99": 1.872}, "bond_angles_degrees": [97.8, 104.8, 147.0], "iao_charge": -0.91, "iao_charge_in_the_clean_stack": -0.92}], "distances_across_the_defect_angstrom": {"Al99–Al82": 3.23, "Al82–Al60": 3.45, "Al99–Al60": 3.96}, "new_bonds_angstrom": {"Al49–O129": 2.14, "Al58–O141": 2.11, "Al60–O147": 1.96, "Al99–O135": 1.87}, "broken_bonds_angstrom": {"Al102–O137": 2.58, "Al108–O135": 2.62}, "largest_move_of_a_host_atom_angstrom": {"within 5 Å": 0.54, "beyond": 0.5}, "hirshfeld_spins": {"Al82": 0.36, "Al99": 0.14, "Al60": 0.11}, "hyperfine_couplings_MHz": [{"atom": "Al82", "isotope": "Al-27", "isotropic": 471.6, "principal_values": [445.3, 445.5, 524.0]}, {"atom": "O137", "isotope": "O-17", "isotropic": -57.6, "principal_values": [-72.0, -50.4, -50.3]}, {"atom": "Al99", "isotope": "Al-27", "isotropic": 54.0, "principal_values": [47.7, 47.9, 66.2]}, {"atom": "O134", "isotope": "O-17", "isotropic": -28.8, "principal_values": [-41.3, -22.6, -22.4]}], "localised_orbitals": [{"eV": 1.71, "spin": "up", "filling": 1.0, "share_on_the_near_atoms": 0.93, "largest_shares": {"Al82": 0.37, "Al99": 0.11, "Al60": 0.09, "O137": 0.07}}], "included_correction_for_periodic_images_eV": 0.12, "near_atoms_angstrom": {"Al82": [0.48, -0.03, -1.61], "Al99": [0.26, -2.02, 0.92], "Al60": [0.01, 1.91, 1.2], "O137": [1.52, -2.08, -0.51], "O122": [-0.98, -1.31, 2.07], "O134": [0.11, 1.67, -2.05], "O148": [1.03, 0.85, 2.38], "O115": [-1.42, 2.34, 0.16], "O136": [-0.2, -1.34, -2.48], "O140": [1.4, 2.49, 0.18], "O124": [2.22, 0.49, -1.76], "O184": [1.69, -1.57, 1.99], "O195": [-1.33, 1.41, 2.38], "O129": [-0.93, -2.98, -0.04], "Al93": [-0.59, 0.04, 3.22], "Al88": [1.89, 2.29, -1.53], "Al64": [-0.49, -2.86, -1.78], "Al108": [2.86, -2.28, 0.79], "Al102": [3.47, -0.69, -1.48], "O178": [3.84, -1.0, 0.21], "O135": [0.81, -3.68, 1.62], "O147": [0.43, 3.42, 2.37], "Al105": [2.37, -3.48, -1.56], "O191": [3.33, -2.19, -2.43], "Al87": [-0.55, -4.68, 0.97], "Al61": [1.83, -3.26, 3.04], "O183": [3.37, -3.69, -0.12], "O116": [3.67, -3.19, 2.26], "O109": [5.07, 0.03, -1.81]}}, "change of HSE06's formation energy in a cell of twice the area, eV": 0.01}, {"charge": "0", "formation_energy_eV": {"HSE06": 6.85, "HISS": 7.17, "r²SCAN": 7.05}, "in_HSE06": {"net_spin_moment_mu_B": 0, "atoms": [{"atom": "Al99", "bonds_angstrom": {"O122": 1.798, "O129": 1.816, "O184": 1.852, "Al82": 2.677}, "bond_angles_degrees": [94.6, 95.2, 99.8, 107.9, 121.2, 133.5], "iao_charge": 0.87, "iao_charge_in_the_clean_stack": 1.33}, {"atom": "Al82", "bonds_angstrom": {"O136": 1.721, "O134": 1.791, "O124": 1.84, "Al99": 2.677}, "bond_angles_degrees": [85.3, 93.9, 109.3, 118.2, 118.6, 133.1], "iao_charge": 1.01, "iao_charge_in_the_clean_stack": 1.33}, {"atom": "Al60", "bonds_angstrom": {"O140": 1.813, "O115": 1.819, "O195": 1.873, "O148": 1.908, "O147": 2.046}, "iao_charge": 1.24, "iao_charge_in_the_clean_stack": 1.33}, {"atom": "O137", "bonds_angstrom": {"Al108": 1.873, "Al105": 1.9, "Al64": 2.068, "Al102": 2.098}, "bond_angles_degrees": [88.8, 90.0, 90.3, 90.3, 132.5, 138.7], "iao_charge": -0.89, "iao_charge_in_the_clean_stack": -0.88}], "distances_across_the_defect_angstrom": {"Al99–Al82": 2.68, "Al99–Al60": 3.18, "Al82–Al60": 3.26}, "new_bonds_angstrom": {"Al60–O147": 2.05, "Al82–Al99": 2.68}, "broken_bonds_angstrom": {"Al99–O137": 2.46}, "largest_move_of_a_host_atom_angstrom": {"within 5 Å": 0.49, "beyond": 0.12}, "localised_orbitals": [{"eV": 1.13, "spin": "both", "filling": 1.0, "share_on_the_near_atoms": 0.94, "largest_shares": {"Al99": 0.31, "Al82": 0.23, "O136": 0.09, "Al60": 0.07}}], "included_correction_for_periodic_images_eV": -0.01, "near_atoms_angstrom": {"Al99": [0.11, -1.26, 0.83], "Al82": [0.44, 0.04, -1.49], "Al60": [-0.01, 1.91, 1.13], "O134": [0.1, 1.71, -2.02], "O122": [-1.09, -1.13, 2.16], "O148": [0.99, 0.88, 2.39], "O136": [-0.19, -1.26, -2.44], "O115": [-1.45, 2.41, 0.15], "O124": [2.21, 0.48, -1.7], "O137": [1.73, -2.13, -0.82], "O140": [1.42, 2.5, 0.19], "O129": [-0.52, -2.85, 0.22], "O184": [1.55, -1.61, 1.94], "Al64": [-0.11, -2.74, -1.55], "O195": [-1.34, 1.54, 2.4], "Al88": [1.91, 2.28, -1.51], "Al93": [-0.65, 0.18, 3.29], "Al102": [3.3, -0.86, -1.38], "Al108": [2.66, -2.53, 0.75], "O147": [0.45, 3.47, 2.37], "Al105": [2.57, -3.58, -1.7]}}, "change of HSE06's formation energy in a cell of twice the area, eV": 0.02}], "to_add_to_HSE06's_formation_energies_eV": {"with O from amorphous Al₂O₃ that is in equilibrium with the element Al": -5.04}, "agreement_of_the_functionals": {"formation_energies_of_one_sign": "3 of 3"}, "run_times": ["r²SCAN relaxation in our DFT code, 19 runs (209 to 210 atoms): 71 to 825 s each on 16 vCPUs (AMD EPYC, AMD EPYC 9R45, Intel Xeon, Intel Xeon 6975P-C).", "search of the defect's forms with the learned potential PET-MAD, 2 runs (209 atoms): 192 to 227 s each on 16 vCPUs (AMD EPYC, Intel Xeon).", "r²SCAN single point with a search for lower states in our DFT code, 4 runs (209 to 210 atoms): 210 to 717 s each on 16 vCPUs (AMD EPYC, Intel Xeon).", "r²SCAN rough single points on the proposed forms in our DFT code, 4 runs (209 atoms): 41 to 256 s each on 16 vCPUs (Intel Xeon).", "relaxations with a learned potential, and not DFT, 6 runs (209 atoms): 8 to 15 s each on one shared H100.", "HSE06 relaxation in our DFT code (210 atoms): 489 s on 16 vCPUs (AMD EPYC).", "HSE06 single point with a search for lower states in our DFT code (210 atoms): 40 s on one H200.", "HSE06 relaxation in our DFT code, 4 runs (209 atoms): 17 to 31 s each on one H100.", "HSE06 single point with a search for lower states in our DFT code, 5 runs (209 atoms): 1,370 to 3,256 s each on 16 vCPUs (Intel Xeon).", "HISS single point with a search for lower states in our DFT code, 3 runs (209 atoms): 1,307 to 1,967 s each on 16 vCPUs (AMD EPYC).", "HISS single point with a search for lower states in our DFT code (210 atoms): 93 s on one H200.", "TASK single point with a search for lower states in our DFT code, 4 runs (209 to 210 atoms): 284 to 890 s each on 16 vCPUs (AMD EPYC, Intel Xeon).", "HSE06 relaxation in our DFT code (420 atoms): 94 s on one H200.", "HSE06 relaxation in our DFT code, 3 runs (419 atoms): 1,149 to 3,139 s each on 32 vCPUs (AMD EPYC, Intel Xeon)."]}